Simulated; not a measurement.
{"formula": "LaCu6", "space_group": "P2_1/c", "property": "plasma frequency and Fermi velocity", "method": {"name": "r²SCAN", "program": "The DFT code and BoltzTraP2 26.3.1", "known_error": "In our tests on 28 metals, its plasma frequencies missed the measured ones by 13% in the median and were mostly too high, most of all in the magnets Fe and FeSn, at 1.7 and 2.6 times the measured."}, "notes": ["BoltzTraP2 interpolated the bands from 8226 irreducible k-points. The sums over the Fermi surface are at 300 K, without spin–orbit coupling. The plasma frequency is Drude's, unscreened. All electrons are taken to have one mean free path λ, which isn't calculated. Correlations that make electrons heavier are left out."], "values": {"plasma_frequency_eV": 3.1, "rms_fermi_velocity_1e5_m_per_s": 3.52, "resistivity_times_mean_free_path_1e-16_ohm_m2": 20.0, "lowest_plasma_frequency_eV": 2.66, "highest_plasma_frequency_eV": 3.52, "resistivity_times_mean_free_path_along_best_axis_1e-16_ohm_m2": 16.1, "resistivity_times_mean_free_path_along_worst_axis_1e-16_ohm_m2": 26.1}, "structure": {"cell": {"a": 5.09, "b": 10.154, "c": 8.086, "beta": 93.63}, "sites": [["La", "4e", 0.2264, 0.063, 0.2366], ["Cu", "4e", -0.0038, 0.1927, 0.57], ["Cu", "4e", 0.2528, 0.7536, 0.1817], ["Cu", "4e", 0.269, 0.1413, 0.8468], ["Cu", "4e", 0.2515, 0.5154, 0.0978], ["Cu", "4e", 0.3065, 0.5986, 0.4395], ["Cu", "4e", 0.4902, 0.1865, 0.5591]], "relaxed_in": "r²SCAN", "starting_structure": "a measured one from the Crystallography Open Database"}, "ground_state": {"method": "r²SCAN", "program": "dft", "energy_above_hull_meV_per_atom": 11, "magnetic_order": "none"}, "notes_on_the_results": {"notes": ["The plasma frequency is 3.52 eV along b, 3.06 at 14° from [101] and 2.66 at 12° from [10−1], with a root mean square of 3.10. On their own k-mesh, these sums have 0.44 states per eV and atom at the Fermi level.", "The resistivity times λ is 16.1 × 10⁻¹⁶ Ω m² along b, 20.0 at 17° from [101] and 26.1 at 9° from [10−1], with a harmonic mean of 20.0."]}, "run_times": {"this_property": ["r²SCAN single point with band energies, 54 runs (28 atoms, 120 k-points): from 45 s (bands at 63 k-points) to 2.8 min (bands at 317 k-points) on 16 vCPUs, summing to 86 min.", "BoltzTraP2, band interpolation and Boltzmann transport, 5 runs (28 atoms, 12 bands): from 3 s (63 irreducible k-points) to 43 s (2,890 irreducible k-points) on 4 vCPUs (AMD EPYC), summing to 61 s.", "BoltzTraP2, band interpolation and Boltzmann transport (28 atoms, 12 bands, 8,226 irreducible k-points): 3.0 min on 32 vCPUs (Intel Xeon).", "Together these used 25 vCPU-hours."]}}